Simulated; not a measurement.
{"formula": "C30H26CuN4O4", "space_group": "P-1", "property": "refractive index and optical absorption", "method": {"name": "r²SCAN+rVV10 by independent particles, moved to HSE06's gap, without excitons, local fields, phonons or spin–orbit coupling", "program": "dft", "known_error": "We have no test on magnets, and in our tests on 54 other crystals with direct gaps over 1.2 eV, it missed the refractive index measured below the gap by 3% on average."}, "notes": ["In a magnet one shift for all transitions is crude, and those within an ion's own shell, which colour many such crystals, are missing. Local fields, which are strong in a molecule or a molecular ion, would lower the index most along its bonds, and can halve the birefringence, though they hardly changed a carbonate's.", "The onsets share the error of HSE06's gap. In our tests on nine magnetic oxides of copper, HSE06's gap was always wider than the measured one, by 1.4 eV on average.", "Coordinates of k are in the reciprocal axes of the conventional cell.", "The remaining notes are on the crystal's structure and ground state.", "r²SCAN binds monovalent Cu in oxides too weakly against divalent Cu and the metal, by about 0.1 eV for each Cu atom in our test against measurement. So it makes Cu₂O unstable against CuO and Cu, though the real one is stable.", "Without a U, the gap in r²SCAN+rVV10 of a compound with moments on an open d shell can be several times too narrow.", "r²SCAN+rVV10 can choose the wrong magnetic order, or give one to a crystal that really has none."], "caution": "Some of these results are doubtful; see the notes after them.", "structure": {"cell": {"a": 7.011, "b": 7.314, "c": 12.716, "alpha": 101.04, "beta": 93.97, "gamma": 102.96}, "sites": [["N", "2i", 0.1605, 0.264, 0.0103], ["N", "2i", 0.2296, 0.5479, 0.9646], ["H", "2i", 0.0428, 0.3004, 0.8596], ["H", "2i", 0.1076, 0.3992, 0.7003], ["H", "2i", 0.0908, 0.7997, 0.3025], ["H", "2i", 0.1381, 0.5753, 0.3096], ["H", "2i", 0.2124, 0.1297, 0.3458], ["H", "2i", 0.233, 0.2222, 0.5438], ["H", "2i", 0.2276, 0.6511, 0.9196], ["H", "2i", 0.3497, 0.6891, 0.4832], ["H", "2i", 0.3481, 0.2324, 0.2108], ["H", "2i", 0.3685, 0.7813, 0.6834], ["H", "2i", 0.3776, 0.1613, 0.7124], ["H", "2i", 0.4382, 0.4788, 0.6647], ["H", "2i", 0.4805, 0.878, 0.1114], ["Cu", "1a", 0, 0, 0], ["C", "2i", 0.0435, 0.671, 0.3353], ["C", "2i", 0.0897, 0.1707, 0.3832], ["C", "2i", 0.056, 0.7247, 0.4556], ["C", "2i", 0.101, 0.2236, 0.4944], ["C", "2i", 0.0796, 0.8304, 0.6817], ["C", "2i", 0.094, 0.8806, 0.8018], ["C", "2i", 0.1337, 0.3622, 0.9354], ["C", "2i", 0.2262, 0.7288, 0.5209], ["C", "2i", 0.2376, 0.7798, 0.6323], ["C", "2i", 0.2851, 0.3953, 0.0945], ["C", "2i", 0.3271, 0.5765, 0.0664], ["C", "2i", 0.3732, 0.3724, 0.1911], ["C", "2i", 0.4472, 0.7399, 0.1343], ["C", "2i", 0.4723, 0.2844, 0.7681], ["C", "2i", 0.4928, 0.5347, 0.2591], ["O", "2i", 0.0327, 0.0332, 0.1576], ["O", "2i", 0.2253, 0.8388, 0.8576]], "relaxed_in": "r²SCAN+rVV10", "starting_structure": "a measured one from the Crystallography Open Database"}, "values": {"refractive_index_at_long_wavelengths": 1.74, "electronic_permittivity": 3.04, "refractive_index_at_589_nm": 1.78, "refractive_index_at_589_nm_by_polarisation": {"at 28° from a": 1.67, "at 10° from b": 1.7, "at 26° from c": 1.95}, "birefringence_at_long_wavelengths": 0.25, "birefringence_at_589_nm": 0.277, "abbe_number": 28, "onset_of_direct_absorption_at_1_per_μm_eV": 4.24, "onset_above_band_gap_eV": 0.48, "onset_of_direct_absorption_at_10_per_μm_eV": 5.39, "direct_absorption_at_589_nm_per_μm": 0, "efficiency_of_an_ideal_solar_cell_0.5_μm_thick_by_direct_absorption_percent": 0.0}, "ground_state": {"method": "r²SCAN+rVV10", "program": "dft", "energy_above_hull_meV_per_atom": 166, "magnetic_order": "ferromagnetic", "kind_of_order_is_decided_in_this_method": false}, "notes_on_the_results": {"notes": ["Every transition is moved up by 1.58 eV, which makes the least direct gap 3.76 eV, as in HSE06. That is also its band gap, to within 0.02 eV.", "The transition across r²SCAN+rVV10's least direct gap, at the zone-boundary point k = (0.5, 0, −0.5), is forbidden or nearly so: its Kane energy 2|p|²/m is under 0.01 eV. The first transition at that point whose mean Kane energy is 1 eV or more lies 1.87 eV higher.", "Direct absorption that is under 1 per μm, but can still matter in a thick piece, begins at the least direct gap of 3.76 eV.", "Some polarisation reaches 1 per μm at 4.11 eV, but from 4.66 to 4.92 eV none does, and only at 5.38 eV do they all. The first polarisation lies at 23° from c and the last nearly perpendicular to the bc plane, 86° apart. In between, the strongest absorption falls back to 0.33 per μm, at 4.71 eV.", "Up to 11 eV, the mean ε₂, smoothed by 0.1 eV, has peaks of 5.5 at 6.1 eV, 4.5 at 7.0 eV, 1.3 at 8.7 eV and 1.4 at 9.7 eV.", "A weaker band lies below the main absorption, and the onset at 1 per μm may be either's.", "The remaining notes are on the crystal's structure and ground state.", "Its volume ends 8% smaller than in the measured structure from which it began. The calculation leaves out thermal and zero-point expansion.", "The magnetic order is undecided, since the lowest states are too close to rank with confidence. The spins lie 7.0 Å or more apart and hardly couple, so they would be paramagnetic at all but the lowest temperatures."]}, "run_times": {"this_property": ["HSE06 single point with band energies (65 atoms, 18 k-points, bands at 6 k-points, spin-polarised): 76 s on 32 vCPUs (Intel Xeon).", "r²SCAN+rVV10 single point with independent-particle optics (65 atoms, 80 k-points, 258 bands, k·p interpolation between the k-points, spin-polarised): 3.2 min on 16 vCPUs (Intel Xeon).", "r²SCAN+rVV10 single point with independent-particle optics (65 atoms, 80 k-points, 1 k-point for the optics, 84 empty bands, spin-polarised): 3.4 min on 16 vCPUs (Intel Xeon).", "Together these used 2.4 vCPU-hours."]}}